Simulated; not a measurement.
{"formula": "Na2SnO3", "space_group": "C2/c", "property": "Bader charges", "method": {"name": "r²SCAN, with Bader's analysis of the density", "program": "our DFT code", "known_error": "In our tests on over 100 crystals, our DFT code's and VASP's mean charges of an element differed by 0.01 e in the median, and by about 0.3 e at most, in perchlorates, where our DFT code's match a calculation with all the electrons."}, "notes": ["A Bader charge is not an oxidation state: in a salt it's usually smaller, and in an alloy it also counts how the atoms share the space.", "Our own script averages the atoms' charges, and gives any maximum of the density on a bond between two like atoms of a non-metal or metalloid to those atoms.", "The values leave out spin–orbit coupling.", "The remaining notes are on the crystal's structure and ground state.", "The gap in r²SCAN is typically 20 to 30% too narrow, by our tests."], "structure": {"cell": {"a": 5.53, "b": 9.587, "c": 11.031, "beta": 99.8}, "sites": [["Na", "4c", 0.25, 0.25, 0], ["Na", "4e", 0, 0.5853, 0.25], ["Na", "8f", 0.2369, 0.4212, 0.4998], ["Sn", "4e", 0, 0.2511, 0.25], ["Sn", "4e", 0, 0.9184, 0.25], ["O", "8f", 0.0954, 0.0847, 0.1438], ["O", "8f", 0.1472, 0.4009, 0.1431], ["O", "8f", 0.1488, 0.2304, 0.6444]], "relaxed_in": "r²SCAN", "starting_structure": "a calculated one from the Materials Cloud three-dimensional crystals database, as copied in the data set Massive Atomic Diversity"}, "values": {"mean_charges_e": {"Na": 0.86, "Sn": 2.47, "O": -1.4}, "mean_basin_volumes_Å3": {"Na": 7.9, "Sn": 10.3, "O": 15.3}}, "ground_state": {"method": "r²SCAN", "program": "our DFT code", "energy_above_hull_meV_per_atom": 0, "magnetic_order": "none"}, "run_times": {"this_property": ["Our DFT code, r²SCAN single point with Bader charges (24 atoms, 147 k-points): 10 s on 16 vCPUs (AMD EPYC)."]}}